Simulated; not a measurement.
{"formula": "BaPd3Bi", "space_group": "Imma", "property": "Bader charges", "method": {"name": "r²SCAN+rVV10, with Bader's analysis of the density", "program": "our DFT code", "known_error": "In our tests on over 100 crystals, our DFT code's and VASP's mean charges of an element differed by 0.01 e in the median, and by about 0.3 e at most, in perchlorates, where our DFT code's match a calculation with all the electrons."}, "notes": ["Sites are numbered by element in the order of the structure's list, and are given only where an element's atoms differ by 0.05 e or more.", "A Bader charge is not an oxidation state: in a salt it's usually smaller, and in an alloy it also counts how the atoms share the space.", "Our own script averages the atoms' charges, and gives any maximum of the density on a bond between two like atoms of a non-metal or metalloid to those atoms.", "Electrons between the atoms, as in an electride, count as an atom's unless the density has a maximum there.", "The values leave out spin–orbit coupling."], "caution": "The crystal's structure or ground state is in some doubt; see the notes after the results.", "values": {"mean_charges_e": {"Ba": 1.35, "Pd": -0.45, "Bi": 0.01}, "charges_of_unlike_sites_e": {"Pd1": -0.38, "Pd2": -0.49}, "mean_basin_volumes_Å3": {"Ba": 27.5, "Pd": 22.5, "Bi": 27.6}}, "structure": {"cell": {"a": 5.678, "b": 9.527, "c": 9.061}, "sites": [["Ba", "4e", 0, 0.25, 0.4624], ["Pd", "4e", 0, 0.25, 0.8425], ["Pd", "8g", 0.25, 0.5178, 0.25], ["Bi", "4a", 0, 0, 0]], "relaxed_in": "r²SCAN+rVV10", "starting_structure": "a calculated one from the Alexandria database"}, "ground_state": {"method": "r²SCAN+rVV10", "program": "our DFT code", "energy_above_hull_meV_per_atom": 61, "magnetic_order": "none"}, "notes_on_the_results": {"notes": ["The remaining notes are on the crystal's structure and ground state.", "Another structure of this formula, one built by analogy with a form of BaPd₃P, in space group I4_1md, lies 60 meV per atom below the crystal."]}, "run_times": {"this_property": ["Our DFT code, r²SCAN+rVV10 single point with Bader charges (10 atoms, 360 k-points): 21 s on 16 vCPUs (Intel Xeon)."]}}